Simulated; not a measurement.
{"formula": "HgCd3Te4", "space_group": "P-43m", "property": "point defect", "of": {"defect": "Te vacancy"}, "method": {"name": "r²SCAN+rVV10 supercell at one k-point, searched from several starting structures in PBEsol, corrected for its size, and set against HSE06's band edges", "program": "VASP 6.6.1, with our DFT code for the band edges and the permittivity, and pydefect 0.10.1 for the correction", "known_error": "Seven anion vacancies' levels were 0.6 eV from measured ones on average; formation energies were 0.5 eV off for Schottky and Frenkel pairs, nearly all in halides, and a like calculation of neutral oxygen vacancies was 0.8 eV off."}, "notes": ["Charges from +2 to 0 were calculated, in a supercell of 48 atoms whose images lie 11.3 Å apart. There, at one mean-value k-point, away from Γ, VASP relaxed eight defect structures with PBEsol, and then, with r²SCAN+rVV10, the best at each charge that the defect held. A relaxation stops, often at its first step in the second functional, once it is predicted to gain under 4 meV more in the first or 8 meV in the second, and that gain is counted. One that runs out of steps may have up to 50 meV left. The size correction (after Kumagai and Oba) uses a static permittivity of 13.2.", "Only the nearest neighbours are listed, so longer bonds may be left out.", "The remaining notes are on the crystal's structure and ground state.", "The ground state's two gaps alone don't show whether spin–orbit coupling has inverted the bands.", "Without spin–orbit coupling, a narrow gap in r²SCAN+rVV10 of a compound of Sb, Te, Hg or Tl can be too wide as well as too narrow.", "With spin–orbit coupling a gap in r²SCAN+rVV10 is usually too narrow, unless the bands are inverted, so it needn't be nearer the real one than the gap without."], "caution": "Some of these results are doubtful; see the notes after them.", "structure": {"cell": {"a": 6.519}, "sites": [["Hg", "1a", 0, 0, 0], ["Cd", "3c", 0, 0.5, 0.5], ["Te", "4e", 0.2506, 0.2506, 0.2506]], "relaxed_in": "r²SCAN+rVV10", "starting_structure": "an ordered model of a disordered alloy, made by putting other elements into a structure from the Materials Project or the Crystallography Open Database and relaxing it with the learned potential PET-OMat"}, "values": {"host_band_gap_eV": 1.12, "stable_charges": [2, 0], "further_charges_may_be_stable": true, "transition_levels": [{"charges": "+2/0", "above_valence_band_eV": 0.49, "below_conduction_band_eV": 0.63}], "formation_energy_with_fermi_level_at_valence_band_top_eV": {"+2": 0.87, "+1": 1.96, "0": 1.86}, "formation_energy_with_fermi_level_in_mid_gap_eV": 1.86, "growth_for_these_energies": {"favours_the_defect": "most", "chemical_potentials_from_elements_at_0_K_eV": {"Te": -0.32}, "in_equilibrium_with": ["elemental Hg", "solid CdTe from the Materials Project"]}, "opposite_growth": {"chemical_potentials_from_elements_at_0_K_eV": {"Te": 0.0}, "in_equilibrium_with": ["elemental Te"], "adds_to_formation_energy_eV": 0.32}}, "ground_state": {"method": "r²SCAN+rVV10", "program": "our DFT code", "energy_above_hull_meV_per_atom": 4, "magnetic_order": "none"}, "notes_on_the_results": {"notes": ["Aligned by the mean electrostatic potential, HSE06's valence-band top lies 0.21 eV below r²SCAN+rVV10's, and its conduction-band bottom 0.21 eV above r²SCAN+rVV10's, whose gap is 0.70 eV with the supercell's settings. These values leave out spin–orbit coupling, which narrows the ground state's gap by 0.26 eV. Unless it is said below, a deep level stays put while those edges move, so its depth changes by that edge's shift.", "The level (+2/0) takes more than one electron at once (negative U), and there the charge +1 lies 0.59 eV higher.", "At a charge of +2, its 3 nearest Cd (at first 2.82 Å away) move about 0.7 Å outwards, and its nearest Hg (at first 2.83 Å away) moves about 0.7 Å outwards. At a charge of 0, one Hg atom nearby moves 1.9 Å towards the site, and then has 1 Cd at 2.89 Å and 2 Te at 3.44 to 3.49 Å.", "These energies put the crystal 4 meV per atom above its competing phases of other formulas, which is within the functional's error, so it is taken as level with them, which narrows the chemical potentials' range or fixes them.", "No run was made at a negative charge, since the search stops where PBEsol shows no level of the defect's own for more electrons, so such a state isn't ruled out.", "Another form of this crystal is 1 meV per atom lower, so this one may be unstable to a distortion that this supercell can't hold."]}, "run_times": {"this_property": ["Our DFT code, r²SCAN single point, 2 runs (8 atoms): 6 s (32 k-points) and 10 s (128 k-points) on 4 vCPUs (AMD EPYC).", "Our DFT code, r²SCAN single point with band energies, 3 runs (8 atoms, 5×5×5 k-mesh): from 9 s (bands at 2 k-points) to 16 s (bands at 36 k-points) on 4 vCPUs (AMD EPYC), summing to 35 s.", "Our DFT code, HSE06 single point (8 atoms, 54 k-points): 28 s on 16 vCPUs (AMD EPYC).", "Our DFT code, r²SCAN DFPT Γ-point phonons, permittivity and Born charges with their ground state (8 atoms, 128 k-points, 128-point k-mesh for the density and further k-points of its own for the field's response): 70 s on 16 vCPUs (AMD EPYC).", "pydefect, finite-size charge corrections, 10 runs: 2 to 3 s each on 4 vCPUs (Intel Xeon), summing to 21 s.", "Its runs, timed or not, include those on the perfect crystal, and any on an element, but not those behind its hull of competing phases."]}}